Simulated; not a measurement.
{"formula": "BiAuS2", "space_group": "R-3m", "property": "electronic permittivity and Born charges", "method": {"name": "HSE06 perturbation theory, with the ions held, on the structure from r²SCAN+rVV10", "program": "dft", "known_error": "In our tests of HSE06 on 19 crystals without moments, the electronic permittivity was typically 2% from the measured one, and at worst 35% too low."}, "notes": ["The indices and the reflectance, at normal incidence, hold well below the gap and above the vibrations, and the polarisability is by Clausius and Mossotti's relation. A single permittivity is a mean over directions, and the single index and the reflectance follow from the mean electronic permittivity. The principal indices are listed lowest first, and the birefringence is their spread.", "Tensors have x along a and y in the plane of a and b, and a Born tensor is that of the atom at its site's listed position, with a row for each direction of the field.", "The structure's stability wasn't tested in HSE06.", "The remaining notes are on the crystal's structure and ground state.", "Without spin–orbit coupling, the gap in r²SCAN+rVV10 of a compound of Pb, Bi or Po can be far wider than the real one, as it is in PbTe and Bi₂Te₃.", "With spin–orbit coupling a gap in r²SCAN+rVV10 is usually too narrow, so it needn't be nearer the real one than the gap without."], "caution": "Some of these results are doubtful; see the notes after them.", "structure": {"cell": {"a": 4.165, "c": 22.36}, "sites": [["Bi", "3a", 0, 0, 0], ["Au", "3b", 0, 0, 0.5], ["S", "6c", 0, 0, 0.3987]], "relaxed_in": "r²SCAN+rVV10", "starting_structure": "a calculated one from the Alexandria database"}, "values": {"electronic_permittivity": 8.18, "refractive_index": 2.86, "principal_refractive_indices": [2.83, 2.83, 2.919], "birefringence": 0.089, "reflectance_below_the_gap": 0.232, "electronic_polarisability_Å3_per_formula_unit": 18.9, "electronic_permittivity_tensor": [[8.01, 0, 0], [0, 8.01, 0], [0, 0, 8.52]], "born_charges_e": [{"site": "Bi", "mean": 4.99, "tensor": [[6.13, 0, 0], [0, 6.13, 0], [0, 0, 2.71]]}, {"site": "Au", "mean": -0.3, "tensor": [[-0.81, 0, 0], [0, -0.81, 0], [0, 0, 0.72]]}, {"site": "S", "mean": -2.35, "tensor": [[-2.66, 0, 0], [0, -2.66, 0], [0, 0, -1.71]]}]}, "ground_state": {"method": "r²SCAN+rVV10", "program": "dft", "energy_above_hull_meV_per_atom": 91, "magnetic_order": "none"}, "notes_on_the_results": {"notes": ["Those differ slightly, which adds to the error of any difference between the runs, and can by itself fail a check.", "The field's first k-mesh was too coarse, so HSE06's response is from a finer one.", "Where the gap without exact exchange is narrow or closed, as it is here, HSE06's electronic permittivity can be far off. In our test on PbS, as HSE06 relaxed it, it was 24% too low.", "Spin–orbit coupling more than halves the gap in r²SCAN+rVV10, so these values, which leave it out, may be far off.", "The remaining notes are on the crystal's structure and ground state.", "Another structure of this formula, one built by analogy with a form of AgBiS₂, in space group P3_221, lies 36 meV per atom below the crystal."]}, "run_times": {"this_property": ["HSE06 single point (4 atoms, 49 k-points): 6 s on 16 vCPUs (Intel Xeon).", "HSE06 DFPT permittivity and Born charges with their ground state (4 atoms, 49 k-points): 2.3 min on 16 vCPUs (Intel Xeon).", "r²SCAN DFPT permittivity and Born charges with their ground state (4 atoms, 49 k-points): 37 s on 4 vCPUs (Intel Xeon).", "r²SCAN DFPT permittivity and Born charges with their ground state (4 atoms, 196 k-points, further k-points of its own for the field's response): 44 s on 4 vCPUs (Intel Xeon).", "HSE06 DFPT permittivity and Born charges with their ground state (4 atoms, 196 k-points, further k-points of its own for the field's response): 84 s on 32 vCPUs (Intel Xeon).", "Together these used 89 vCPU-minutes."]}}